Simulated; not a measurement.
{"formula": "Ru2Rh3", "space_group": "C2/m", "property": "electric field gradients and quadrupole couplings", "method": {"name": "r²SCAN", "program": "dft", "known_error": "In our tests on 74 crystals, 83 quadrupole couplings of various elements lay typically 10% from the measured ones, and within 25% four times in five, though small ones can be far off."}, "notes": ["The gradients are for atoms at rest. Vzz is the tensor's principal value of largest size. A coupling is the size of eQVzz/h, for the isotope's tabulated quadrupole moment Q (Stone, IAEA, INDC(NDS)-0833, 2021). A site's number counts its element's sites in the structure's order."], "caution": "Some of these results are doubtful; see the notes after them.", "values": {"sites": {"Ru": {"Vzz_1e21_V_per_m2": -1.31, "asymmetry": 0.33, "Vzz_axis": "along its bonds to Rh and Ru", "isotope": "101Ru", "quadrupole_coupling_size_MHz": 14.6, "highest_NQR_line_MHz": 4.3}, "Rh1": {"Vzz_1e21_V_per_m2": -0.31, "asymmetry": 0.09}, "Rh2": {"Vzz_1e21_V_per_m2": 0.23, "asymmetry": 0.92}}}, "structure": {"cell": {"a": 8.474, "b": 3.788, "c": 5.986, "beta": 134.83}, "sites": [["Ru", "4i", 0.1976, 0, 0.5939], ["Rh", "2a", 0, 0, 0], ["Rh", "4i", 0.4047, 0, 0.203]], "relaxed_in": "r²SCAN", "starting_structure": "a calculated one from the Alexandria database"}, "ground_state": {"method": "r²SCAN", "program": "dft", "energy_above_hull_meV_per_atom": 44, "magnetic_order": "none"}, "notes_on_the_results": {"notes": ["By Löwdin's projections, Ru's d orbitals hold 7.17 electrons, and dxy + dx²−y² − (dxz + dyz)/2 − dz² is −0.02, with z along the axis of Vzz. These counts move charge from anions to cations, so they compare only between sites with like neighbours, and to about 0.03 electron. A positive imbalance makes Vzz more positive, but uneven p orbitals, which aren't counted, often outweigh it.", "At Rh1 and Rh2, a coarser mesh of k-points may change the gradient by up to a quarter, or by 0.04 × 10²¹ V/m² where it is small.", "Where the asymmetry is near 1, Vzz's sign and axis say little.", "The remaining notes are on the crystal's structure and ground state.", "Another structure of this formula, one from our own calculations in space group P-3m1, lies 38 meV per atom below the crystal."]}, "run_times": {"this_property": ["r²SCAN single point with electric field gradients, 2 runs (5 atoms): 13 s (2,916 k-points) and 33 s (6,000 k-points) on 16 vCPUs (AMD EPYC).", "r²SCAN single point (5 atoms, 1,296 k-points): 28 s on 4 vCPUs (AMD EPYC).", "Together these used 14 vCPU-minutes."]}}